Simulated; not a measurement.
{"formula": "Cr23C6", "space_group": "Fm-3m", "property": "plasma frequency and Fermi velocity", "method": {"name": "r²SCAN", "program": "The DFT code and BoltzTraP2 26.3.1", "known_error": "In our tests on 28 metals, its plasma frequencies missed the measured ones by 13% in the median and were mostly too high, most of all in the magnets Fe and FeSn, at 1.7 and 2.6 times the measured."}, "notes": ["BoltzTraP2 interpolated the bands from 868 irreducible k-points. The sums over the Fermi surface are at 300 K, without spin–orbit coupling, averaged over magnetic domains. The plasma frequency is Drude's, unscreened. All electrons are taken to have one mean free path λ, which isn't calculated. Correlations that make electrons heavier are left out.", "These are the figures of the magnetic order that is given, and can change much with that order.", "The remaining notes are on the crystal's structure and ground state.", "r²SCAN puts the magnetic metals Cr, Fe and Co too low in energy beside many of their compounds, so one that has been made can seem unstable, most of all where that element is among its competing phases.", "r²SCAN can give a metal moments that are too large, or that the real one lacks, and can choose the wrong order."], "caution": "The crystal's structure or ground state is in some doubt; see the notes after the results.", "values": {"plasma_frequency_eV": 0.94, "rms_fermi_velocity_1e5_m_per_s": 0.85, "resistivity_times_mean_free_path_1e-16_ohm_m2": 51.9, "spin_polarisation_of_current_percent": 22}, "structure": {"cell": {"a": 10.715}, "sites": [["Cr", "4a", 0, 0, 0], ["Cr", "8c", 0.25, 0.25, 0.25], ["Cr", "32f", 0.3824, 0.3824, 0.3824], ["Cr", "48h", 0, 0.17, 0.17], ["C", "24e", 0.2733, 0, 0]], "relaxed_in": "r²SCAN", "starting_structure": "a measured one from the Crystallography Open Database"}, "ground_state": {"method": "r²SCAN", "program": "dft", "energy_above_hull_meV_per_atom": 95, "magnetic_order": "ferrimagnetic", "kind_of_order_is_decided_in_this_method": false}, "notes_on_the_results": {"notes": ["The mean plasma frequency is 0.73 eV for the majority spin and 0.59 eV for the minority spin, which add in squares. In these sums the two spins have 0.26 and 0.24 states per eV and atom, with root-mean-square velocities of 0.92 and 0.77 × 10⁵ m/s. With one relaxation time, the current's spin polarisation is 22%, in favour of the majority spin.", "The remaining notes are on the crystal's structure and ground state.", "The magnetic order is undecided, since most of the net moment is that of Cr spins, alone or in chains or layers, on which the other spins' couplings largely cancel, and no order was obtained that differs only in that these alternate.", "In its magnetic order, a distortion strains the crystal by up to 0.3% and shifts atoms by up to 0.07 Å, which is averaged out in the structure that is given."]}, "run_times": {"this_property": ["r²SCAN single point with band energies, 10 runs (29 atoms, 7×7×7 k-mesh, spin-polarised): from 20 min (bands at 183 k-points) to 43 min (bands at 160 k-points) on 16 vCPUs (AMD EPYC), summing to 4.9 h.", "BoltzTraP2, band interpolation and Boltzmann transport, 3 runs (29 atoms, 23 bands): from 7 s (112 irreducible k-points) to 8 s (868 irreducible k-points) on 4 vCPUs (AMD EPYC), summing to 23 s.", "Together these used 78 vCPU-hours."]}}